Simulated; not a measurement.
{"formula": "Sr2Pt2Bi3", "space_group": "C2/m", "property": "relaxed structure and formation energy", "method": {"name": "r²SCAN+rVV10", "program": "dft"}, "notes": ["A learned potential took the relaxation's first steps, and DFT finished it. No distortion of lower symmetry was looked for, except any that an order of spins or orbitals brings, so the crystal may be unstable against one.", "The values with spin–orbit coupling rest on a further run, with no atom moved. All the others leave it out. In our tests on four compounds of Pb, formation energies lay 0.12 eV per atom below measured enthalpies on average without the coupling, and 0.03 below with it.", "The hull is built from a list of measured and predicted phases of these elements, in the same method. Most of those were relaxed by a learned potential and then loosely by DFT, which in a few left the potential's cell as it was.", "In our tests the cohesive energies of 22 transition metals missed by 0.4 eV per atom on average, and a compound carries its elements' errors in proportion.", "Without spin–orbit coupling, which lowers free atoms of Tl, Pb, Bi and Po, the cohesive energy is too high.", "The states at the Fermi level are averaged over about 0.1 eV.", "A label such as Bi1 counts that element's sites, in the structure's order.", "The formation energy is relative to fcc Sr (ferromagnetic in r²SCAN+rVV10, unlike the real metal; the moments lower that metal by about 8 meV per Sr atom), fcc Pt and rhombohedral Bi.", "Our list of phases has no other structure of this formula, so none was compared."], "structure": {"cell": {"a": 11.304, "b": 4.474, "c": 7.95, "beta": 109.64}, "sites": [["Sr", "4i", 0.3488, 0, 0.1951], ["Pt", "4i", 0.3485, 0, 0.7524], ["Bi", "2a", 0, 0, 0], ["Bi", "4i", 0.1255, 0, 0.4492]], "relaxed_in": "r²SCAN+rVV10", "before_relaxation": {"source": "a calculated one from the Alexandria database", "space_group": "C2/m", "cell": {"a": 11.385, "b": 4.53, "c": 8.128, "beta": 109.87}, "sites": [["Sr", "4i", 0.3494, 0, 0.1942], ["Pt", "4i", 0.3468, 0, 0.7569], ["Bi", "2a", 0, 0, 0], ["Bi", "4i", 0.1271, 0, 0.4463]]}}, "values": {"formation_energy_eV_per_atom": -0.638, "energy_above_hull_meV_per_atom": 127, "cohesive_energy_eV_per_atom": 4.03, "band_gap_eV": 0.0, "states_at_fermi_level_per_eV_per_atom": 0.56, "unenhanced_sommerfeld_coefficient_mJ_per_K2_per_mol_of_atoms": 1.32, "density_g_per_cm3": 10.46, "volume_Å3_per_atom": 27.04, "magnetic_order": "none", "formation_energy_with_spin_orbit_eV_per_atom": -0.576, "band_gap_with_spin_orbit_eV": 0.0, "states_at_fermi_level_with_spin_orbit_per_eV_per_atom": 0.57, "dimensions_of_bonding": 3, "is_polar": false, "nearest_neighbours_Å": {"Pt–Bi": 2.82, "Sr–Pt": 3.28}, "neighbours": {"Sr": "4 Pt (2 at 3.28, 1 at 3.30 and 1 at 3.52 Å), 8 Bi at 3.48 to 3.82 Å and 2 Sr at 3.87 Å", "Pt": "5 Bi (2 at 2.82, 1 at 2.84 and 2 at 3.09 Å) and 4 Sr (2 at 3.28, 1 at 3.30 and 1 at 3.52 Å)", "Bi1": "4 Pt at 3.09 Å, 2 Bi at 3.37 Å and 6 Sr (4 at 3.48 and 2 at 3.72 Å)", "Bi2": "3 Pt (2 at 2.82 and 1 at 2.84 Å), 4 Bi (1 at 3.20, 1 at 3.37 and 2 at 3.47 Å) and 5 Sr (2 at 3.54, 1 at 3.73 and 2 at 3.82 Å)"}, "lowest_mixture_of_other_formulas": [{"formula": "SrPtBi", "space_group": "Pnma", "share_of_atoms": 0.686, "formation_energy_eV_per_atom": -0.868, "structure_is_from": "Alexandria"}, {"formula": "PtBi2", "space_group": "Pbca", "share_of_atoms": 0.171, "formation_energy_eV_per_atom": -0.274, "structure_is_from": "the Materials Project"}, {"formula": "Sr2Bi3", "space_group": "Pnna", "share_of_atoms": 0.143, "formation_energy_eV_per_atom": -0.855, "structure_is_from": "the Materials Project"}], "energy_above_that_mixture_meV_per_atom": 127}, "notes_on_the_results": {"notes": ["No lower state came from starting with parallel or opposed spins."], "on_the_method": {"known_error": "On compounds with a large volume per atom in our tests, it missed measured formation enthalpies by 0.06 eV per atom and volumes by 1.7% on average. Its competing phases and elements may have used any of our builds. Put on one zero, their energies agreed within 0.13 meV per atom in nine of ten, but about one magnetic run in fifty ended in another state."}}, "run_times": {"relaxation_and_ground_state": ["The learned potential PET-MAD, first guess at the structure, which DFT may not use (7 atoms): 15 s on 4 vCPUs (AMD EPYC).", "r²SCAN+rVV10 single point, 5 runs (7 atoms): from 9 s (50 k-points, spin-polarised) to 12 s (240 k-points, light settings) on 4 vCPUs (AMD EPYC), summing to 50 s.", "r²SCAN+rVV10 single point, 8 runs: from 9 s (7 atoms, 192 k-points, spin-polarised, light settings) to 15 s (14 atoms, 120 k-points, spin-polarised, light settings) on 16 vCPUs (AMD EPYC), summing to 99 s.", "r²SCAN+rVV10 relaxation (7 atoms, 192 k-points, 7 steps): 15 s on 16 vCPUs (AMD EPYC).", "r²SCAN+rVV10 single point with band energies (7 atoms, 240 k-points, bands at 369 k-points): 15 s on 16 vCPUs (AMD EPYC).", "r²SCAN+rVV10 single point with density of states (7 atoms, 135 k-points, 1,080-point k-mesh for the density of states): 12 s on 16 vCPUs (AMD EPYC).", "r²SCAN+rVV10+SOC single point with density of states (7 atoms, 135 k-points, 1,080-point k-mesh for the density of states): 38 s on 16 vCPUs (Intel Xeon).", "Together these used 52 vCPU-minutes."]}}